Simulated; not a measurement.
{"formula": "PdS2", "space_group": "Pbca", "property": "core-level binding energy in X-ray photoemission", "of": {"line": "Pd 3d5/2"}, "method": {"name": "HSE06 without the valence electrons' spin–orbit coupling, with a core electron taken out of one atom in a supercell of 48 atoms, and the valence electrons relaxed (ΔSCF)", "program": "dft", "known_error": "In our tests without moments, this calculation in HSE06 put 15 measured lines of elements past Ti too low by 0.4 to 2.8 eV, so only differences between one element's crystals should be set against measurements."}, "notes": ["Counted from the valence band's top, an energy tells as much of that top as of the atom's charge, and a spectrum that is counted from the Fermi level would lie higher.", "The energies are the calculation's own, with no measured line to set their scale. In the supercell, the DFT code's search for a lower state of the electrons was off. Satellites, vibrations and surfaces are left out."], "caution": "Some of these results are doubtful; see the notes after them.", "values": {"binding_energy_from_the_valence_band_top_eV": null, "counted_from": "the valence band's top"}, "structure": {"cell": {"a": 5.479, "b": 5.562, "c": 7.511}, "sites": [["Pd", "4a", 0, 0, 0], ["S", "8c", 0.1049, 0.1104, 0.4175]], "relaxed_in": "r²SCAN+rVV10", "starting_structure": "a measured one from the Crystallography Open Database"}, "ground_state": {"method": "r²SCAN+rVV10", "program": "dft", "energy_above_hull_meV_per_atom": 0, "magnetic_order": "none"}, "notes_on_the_results": {"notes": ["The hole leaves the supercell charged, and the permittivity with which that is corrected for couldn't be calculated. So the energies are too low, by up to about 1.5 eV in a supercell of the usual size, and aren't counted as this crystal's values. The range over the sites needs no such correction.", "These are the figures that aren't counted. Pd 334.87 eV. The same calculation in plain r²SCAN gives 337.21 eV. Part of that difference is the core's own, and alike in all of the element's crystals.", "The remaining notes are on the crystal's structure and ground state.", "Learned potentials relaxed some other structures of this formula and put them higher, and DFT didn't calculate them, so one may still be lower.", "In r²SCAN+rVV10, a gap as narrow as this crystal's is often half the real one, or less."]}, "run_times": {"this_property": ["HSE06 single point (12 atoms, 32 k-points): 19 s on 16 vCPUs (AMD EPYC).", "HSE06 ΔSCF core-level binding energy from a ground state and a spin-polarised core-hole run (48 atoms, 2×2×2 k-mesh): 31 min on 32 vCPUs (Intel Xeon).", "r²SCAN+rVV10 single point (12 atoms, 32 k-points): 9 s on 4 vCPUs (AMD EPYC).", "r²SCAN single point (12 atoms, 32 k-points): 8 s on 4 vCPUs (AMD EPYC).", "r²SCAN ΔSCF core-level binding energy from a ground state and a spin-polarised core-hole run (48 atoms, 2×2×2 k-mesh): 66 s on 16 vCPUs (AMD EPYC).", "Together these used 17 vCPU-hours."]}}